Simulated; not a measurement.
{"formula": "Cu2MgO4", "space_group": "I4_1/a", "property": "point defect", "of": {"defect": "Cl on O's site"}, "method": {"name": "DD-RSH-CAM supercell at one k-point, with the atoms held where r²SCAN left them after a search in PBEsol, and corrected for its size", "program": "VASP 6.6.1, with our DFT code for the band gap and the permittivities, and pydefect 0.10.1 for the correction", "known_error": "Seventeen donors' levels were 0.19 eV from measured ones on average, but the six deeper than 0.1 eV were 0.4 off and the worst 1.7."}, "notes": ["Charges from +1 to −1 were calculated, in a supercell of 84 atoms whose images lie 9.7 Å apart. There, at one mean-value k-point, away from Γ, VASP relaxed ten defect structures with PBEsol, and then, with r²SCAN, the best at each charge that the defect held. A relaxation stops, often at its first step in the second functional, once it is predicted to gain under 4 meV more in the first or 8 meV in the second, and that gain is counted. One that runs out of steps may have up to 50 meV left. The size correction (after Kumagai and Oba) uses a static permittivity of 11 to 24 by axis.", "The remaining notes are on the crystal's structure and ground state.", "In our tests on oxides and fluorides of Cu or Ag that is beyond divalent, the gap in r²SCAN was typically 45 to 65% narrower than HSE06's, which may itself be too wide."], "caution": "Some of these results are doubtful; see the notes after them.", "values": {"host_band_gap_eV": 2.7, "stable_charges": null, "transition_levels": null}, "structure": {"origin_choice": 2, "cell": {"a": 5.368, "c": 9.313}, "sites": [["Cu", "8c", 0, 0, 0], ["Mg", "4b", 0, 0.25, 0.625], ["O", "16f", 0.1569, 0.0468, 0.8272]], "relaxed_in": "r²SCAN", "starting_structure": "a calculated one from the Materials Project"}, "ground_state": {"method": "r²SCAN", "program": "our DFT code", "energy_above_hull_meV_per_atom": 12, "magnetic_order": "none"}, "notes_on_the_results": {"notes": ["VASP then ran DD-RSH-CAM on two of the defect's structures and on the perfect cell, with the atoms held. Those are the states that were stable in r²SCAN or might become so, and the hybrid hasn't tested any other charge. The valence-band top is the perfect cell's highest level, moved by r²SCAN's step from its k-point to the true top, and the gap of 2.7 eV is DD-RSH-CAM's by our DFT code. DD-RSH-CAM's share of exact exchange falls from 100% at short range to 11% at long range, which is the inverse of the crystal's electronic permittivity, and is half way between at 0.3 Å. In our tests DD-RSH-CAM gives Cu₂O its measured gap, but makes those of CuCl, CuBr and CuI 0.5 to 0.8 eV too wide.", "The defect seems to be neutral at every Fermi level, with no level found in the gap. No positive state was found to be stable in the gap. No negative state was found to be stable in the gap.", "Counting from the valence-band top, the study from r²SCAN's energies, in HSE06's gap of 2.1 eV, has (+1/0) shallow, about 0.12 eV from the conduction-band bottom by a hydrogen-like model.", "At a charge of 0, with one unpaired electron, it has 2 Cu at 2.10 Å, 2 Mg at 2.47 to 2.54 Å and 1 O at 2.54 Å, where O had 2 Cu at 1.83 Å, 2 Mg at 2.19 to 2.33 Å and 1 O at 2.46 Å.", "At a charge of 0, DD-RSH-CAM leaves a force of 1.0 eV/Å, net of any in the perfect cell, on an atom, so that state might gain up to some tenths of an eV by relaxing.", "At a charge of 0 the host's own atoms have taken moments in the hybrid, which the runs without spin lack. That can make it far too stable, so these levels and energies can't be trusted. At a charge of −1 the extra electrons spread widely from each of the search's usual starting structures that settled in PBEsol, whose conduction band lies too low. So four distorted starting structures were relaxed again at a k-point where that band lies 0.20 eV higher. None gave a settled structure with those electrons localised in the gap. A DX centre isn't ruled out.", "In our runs such a defect very seldom keeps an odd electron at every Fermi level, so another stable charge and its level may well have been missed. Only the nearest neighbours are listed, so longer bonds may be left out.", "The remaining notes are on the crystal's structure and ground state.", "The crystal's relaxation moved far from the starting structure."]}, "run_times": {"this_property": ["Our DFT code, r²SCAN DFPT permittivity and Born charges with their ground state (14 atoms, 6×6×6 k-mesh, further k-points of its own for the field's response): 11 s on 16 vCPUs (AMD EPYC).", "Our DFT code, RPA@r²SCAN dielectric matrix at one q-point with its ground state (14 atoms, 4 k-points, 1,204 empty bands, 150 eV screening cutoff): 15 s on 16 vCPUs (AMD EPYC).", "Our DFT code, DD-RSH-CAM single point (14 atoms, 5×5×5 k-mesh): 56 s on 16 vCPUs (AMD EPYC).", "Our DFT code, DD-RSH-CAM's screened stand-in single point with band energies (14 atoms, 5×5×5 k-mesh, bands at 1 k-point): 95 s on 16 vCPUs (AMD EPYC).", "Our DFT code, r²SCAN single point (14 atoms, 75 k-points): 6 s on 4 vCPUs (AMD EPYC).", "Our DFT code, HSE06 single point with band energies (14 atoms, 5×5×5 k-mesh, bands at 1 k-point): 52 s on 16 vCPUs (AMD EPYC).", "Our DFT code, r²SCAN single point with band energies (14 atoms, 128 k-points, bands at 4 k-points): 9 s on 4 vCPUs (AMD EPYC).", "Our DFT code, r²SCAN DFPT Γ-point phonons, permittivity and Born charges with their ground state (14 atoms, 6×6×6 k-mesh, further k-points of its own for the field's response): 41 s on 16 vCPUs (AMD EPYC).", "pydefect, finite-size charge corrections, 10 runs: 2 to 3 s each on 4 vCPUs (AMD EPYC), summing to 26 s.", "Its runs, timed or not, include those on the perfect crystal, and the semilocal search for the defect's structures."]}}